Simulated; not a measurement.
{"capacitor": "A film of wurtzite ZnO (0001), 8 cation planes thick, at the polar bulk's lattice, between C-ended TaC(111) electrodes", "model": "It's a periodic stack at 0 K, which starts as one domain with abrupt, coherent interfaces, though the search may move their outermost anions. One slab of the electrode joins the film's top to the next image's bottom, which shorts the capacitor. The cell's area is 9.0 Å², each plane has 1 of the film's cations, and the electrodes are strained onto it. Unless a change is named, the film starts stoichiometric, in whole bilayers. Polarisation is counted from the flat, layered form's, so it points to the metal-polar face.", "method": "Plane-wave PAW DFT in VASP 6.6.1 at 520 eV, with 14 irreducible k-points, Gaussian smearing of 0.15 eV and no spin. For each face the learned potential PET-MAD proposed structures, from a basin-hopping search of the registry and the outermost atoms' places, at one orientation of the electrode. The whole stack's atoms and its third cell vector were then relaxed in r²SCAN+rVV10, with PET-MAD proposing the steps. Every other method is a single point on that structure. A barrier is the distance from the Fermi level to the film's band edge, extrapolated to its outermost cations along the straight line of the electrostatic potential at its middle's atoms, whose slope is the field. In a polar (001) fluorite that line is fitted with a tail from each face, which falls to 31% a plane, so its field is the one that the middle would have without the faces' distortions. r²SCAN+rVV10's edges are those of a crystal that repeats the film's middle, on a Γ-centred mesh and without spin–orbit coupling. Each other method's edges are those, moved by its difference from r²SCAN+rVV10 in the bulk. r²SCAN+rVV10, PBEsol, LDA and RPBE, whose gaps are too small, are each self-consistent in the whole stack. The values with HSE06's edges keep r²SCAN+rVV10's potential and Fermi level in the stack. The polarisation is the Berry phase of the crystal that repeats the middle, and the displacement field adds the electrons' response to the film's field, by PBEsol's optical permittivity. A layer's offset is null where it lacks a fifth or more of the bulk's anions. A contact is a pair within 1.2 times the sum of its covalent radii, and isn't a bond where anions lie between two metals.", "known_errors": "These ideal interfaces miss our marks against measured ones, which are rough, oxidised and full of defects. Our 52 barriers with HSE06's edges are a mean of 0.6 eV (28%) off, counting three that we couldn't calculate as wholly wrong, and their changes between electrodes 0.47 eV (94%), with 71% of signs right. In GaN the Fermi level always came out too near the valence band, by up to 1.2 eV. In our own tests, HSE06 in the whole stack differed from its edges alone by a mean of 0.15 eV, and by up to 0.7 (25%). An electrode twice as thick moved two stacks' barriers by up to 0.07 eV (3%), and Quantum ESPRESSO matched VASP's PBEsol barriers to a mean of 0.01 eV (under 1%). The barriers' changes on switching also miss our mark. Eight are a mean of 0.7 eV (130%) from measured ones, which is worse than guessing no change. SrRuO₃'s screening length on BaTiO₃ is 2.1 and 3.4 times two measured ones. An electrode twice as thick moved two stacks' changes by 0.05 eV (14 and 10%). Faces of nearly the same energy can have very different barriers, and the search can miss a lower one. Between HfO₂, Hf₀.₅Zr₀.₅O₂ and ZrO₂ on one electrode, beyond the usual shift between those films, 30% of the barriers differed by over 0.25 eV (14% of their mean), and the worst by 2.5 eV, which can reverse the change on switching. So such a difference may come from the face that was found, and not from the film or electrode.", "numerical_checks": "The relaxation took 8 DFT points, and left a largest force of 0.030 eV/Å. A single point with spin ended with no moment over 0.05 µB. A finer k-mesh moves PBEsol's barriers by up to 0.056 eV (7.9% of its gap), and the voltage across the film from 1.467 to 1.505 V (by 3%).", "doubts": ["Some of these results are doubtful; see the notes after them."], "the_film's_bulk": {"lattice": "stress-free", "atoms_in_its_cell": 4, "that_cell's_r²SCAN+rVV10_edges_A": [3.227, 3.227, 5.199], "angles_deg": [90.0, 90.0, 120.0], "gaps_eV": {"r²SCAN+rVV10": 1.19, "PBEsol": 0.71, "LDA": 0.76, "RPBE": 0.91, "HSE06": 2.55}, "the_polar_phase's_r²SCAN+rVV10_polarisation_across_the_film_uC_per_cm2": 85.2, "its_PBEsol_optical_permittivity": 4.97}, "the_electrodes": {"crystal": "rock-salt TaC", "face": "C-ended TaC(111)", "r²SCAN+rVV10_bulk_a_b_c_A": [4.454, 4.454, 4.454], "principal_strains_to_fit_the_film_percent": [2.5, 2.5], "atomic_planes": 7, "atoms_in_its_first_plane": {"C": 1}}, "on_switching": {"about": "The downward state is the upward one inverted. Each polarity has its own lowest interfaces, so these include any change in their bonding or registry, which a real electrode may not follow. The effective screening length is ε₀ times the barrier's change over the displacement field's, and is negative where that bonding outweighs the imperfect screening.", "either_electrode": {"electron_barrier_with_the_polarisation_pointing_away_less_towards_it_eV": {"r²SCAN+rVV10": -1.88, "PBEsol": -1.47, "LDA": -1.45, "RPBE": -1.65, "the_methods_agree_in_sign": "yes", "PBEsol_on_a_finer_k-mesh": -1.5}, "r²SCAN+rVV10_effective_screening_length_A": -0.088}}, "polarised_upwards": {"outcome": "It stays polar, with 106% of the bulk's polarisation across its middle.", "between_the_outermost_cation_planes_A": 18.35, "barriers_at_the_bottom_and_top_eV": {"HSE06's edges on r²SCAN+rVV10's line-up": {"for_electrons": [-0.81, 1.07], "for_holes": [3.35, 1.48]}, "r²SCAN+rVV10": {"for_electrons": [-1.26, 0.62], "for_holes": [2.43, 0.56]}, "PBEsol": {"for_electrons": [-1.22, 0.25], "for_holes": [1.92, 0.45]}, "LDA": {"for_electrons": [-1.2, 0.26], "for_holes": [1.94, 0.49]}, "RPBE": {"for_electrons": [-1.21, 0.44], "for_holes": [2.12, 0.47]}, "PBEsol_on_a_finer_k-mesh": {"for_electrons": [-1.2, 0.3], "for_holes": [1.9, 0.4]}}, "upward_field_in_the_film_MV_per_cm": {"r²SCAN+rVV10": 10.2, "PBEsol": 8.0, "LDA": 7.9, "RPBE": 9.0}, "r²SCAN+rVV10_in_the_middle": {"upward_polarisation_of_its_structure_at_no_field_uC_per_cm2": 90.1, "upward_displacement_field_uC_per_cm2": 94.6, "strain_across_the_film_percent": 0.6}, "r²SCAN+rVV10_cation_planes_from_the_bottom": {"height_A": [0.0, 2.63, 5.24, 7.86, 10.47, 13.09, 15.7, 18.35], "cations'_offset_above_their_layer's_anions_A": [0.63, 0.69, 0.67, 0.67, 0.66, 0.66, 0.66, 0.7], "that_offset_in_the_bulk_A": [0.63, 0.63, 0.63, 0.63, 0.63, 0.63, 0.63, 0.63], "states_at_the_Fermi_level_per_eV_and_cation": [0.044, 0.04, 0.022, 0.0095, 0.0033, 0.0011, 0.0019, 0.015], "cations'_mean_Bader_charge_e": [1.29, 1.25, 1.26, 1.26, 1.26, 1.26, 1.27, 1.2]}, "r²SCAN+rVV10_interfaces": {"bottom": {"outermost_cations_to_the_electrode's_first_plane_A": 2.13, "that_plane's_buckling_A": 0.0, "outermost_non-metals'_heights_beyond_those_cations_A": {"O": [0.63]}, "contacts_from_the_film_to_the_electrode": [{"pair": "O–C", "per_nm2": 11.1, "shortest_and_mean_A": [1.5, 1.5]}], "Bader_charge_of_the_electrode's_nearer_half_e_per_nm2": 2.93, "outermost_non-metals'_mean_Bader_charges_e": {"O": -1.17}, "search": "Of 192 structures relaxed on PET-MAD, no other was distinct and low enough to try in DFT."}, "top": {"outermost_cations_to_the_electrode's_first_plane_A": 2.03, "that_plane's_buckling_A": 0.0, "outermost_non-metals'_heights_beyond_those_cations_A": {"O": [-0.7]}, "contacts_from_the_film_to_the_electrode": [{"pair": "Zn–C", "per_nm2": 11.1, "shortest_and_mean_A": [2.03, 2.03]}, {"pair": "Zn–Ta", "per_nm2": 22.2, "shortest_and_mean_A": [3.48, 3.49]}], "Bader_charge_of_the_electrode's_nearer_half_e_per_nm2": -3.34, "outermost_non-metals'_mean_Bader_charges_e": {"O": -1.26}, "search": "Of 192 structures relaxed on PET-MAD, no other was distinct and low enough to try in DFT."}}, "r²SCAN+rVV10_structure": {"formula": "Zn8O8C4Ta3", "cell_A": [[3.227, 0.0, 0.0], [-1.614, 2.795, 0.0], [-0.03, 1.845, 29.86]], "atoms_x_y_z_A": "C 3.21 0.02 -4.60; Ta 1.60 0.95 -3.34; C -0.01 1.88 -2.13; O -0.02 1.88 -0.63; Zn 3.21 0.01 0.00; O 0.00 0.01 1.94; Zn 1.61 0.95 2.63; O 1.63 0.93 4.57; Zn -1.59 2.79 5.24; O -1.59 2.79 7.19; Zn 1.63 0.92 7.86; O 1.63 0.93 9.81; Zn 0.02 0.00 10.47; O -1.60 2.79 12.42; Zn 1.63 0.93 13.09; O 1.61 0.91 15.04; Zn 1.60 2.77 15.70; O 1.60 2.76 17.65; Zn 1.60 0.90 18.35; C 1.57 0.93 20.38; Ta -0.04 1.86 21.31; C 3.18 0.00 22.76; Ta 1.55 0.93 24.00"}}, "notes_on_the_results": {"doubts": ["In this stack, in r²SCAN+rVV10 a band edge at a face is past the Fermi level, so carriers have spilled into the film. "]}, "run_times": ["r²SCAN+rVV10 relaxation of the film's bulk crystal in VASP (4 atoms): 208 s on 32 vCPUs (AMD EPYC).", "r²SCAN+rVV10, PBEsol, LDA, RPBE, TASK band edges of the film's bulk crystal in VASP (4 atoms): 60 s on 32 vCPUs (AMD EPYC).", "HSE06 band edges of the film's bulk crystal in VASP (4 atoms): 144 s on 32 vCPUs (AMD EPYC).", "r²SCAN+rVV10 Berry phases and PBEsol optical permittivity of the film's bulk crystal in VASP (4 atoms): 251 s on 32 vCPUs (AMD EPYC).", "r²SCAN+rVV10 relaxation of an electrode's bulk crystal in VASP (8 atoms): 668 s on 16 vCPUs (AMD EPYC).", "search for an interface's structure with the learned potential PET-MAD, 2 runs (15 atoms): 58 to 70 s each on 32 vCPUs (AMD EPYC).", "first relaxation of a capacitor with the learned potential PET-MAD (23 atoms): 9 s on 8 vCPUs (AMD EPYC).", "r²SCAN+rVV10 relaxation of a capacitor in VASP, with steps from PET-MAD (23 atoms): 897 s on 32 vCPUs (AMD EPYC).", "r²SCAN+rVV10 single point of a capacitor in VASP, with Bader charges by critic2 (23 atoms): 265 s on 32 vCPUs (Intel Xeon).", "PBEsol, LDA, RPBE single points of a capacitor in VASP (23 atoms): 145 s on 32 vCPUs (AMD EPYC).", "PBEsol single point of a capacitor in VASP (23 atoms): 197 s on 32 vCPUs (AMD EPYC).", "r²SCAN+rVV10 single point of a capacitor with spin in VASP (23 atoms): 490 s on 32 vCPUs (AMD EPYC).", "r²SCAN+rVV10 band edges and Berry phase of a crystal that repeats the film's middle in VASP (4 atoms): 37 s on 32 vCPUs (AMD EPYC)."]}